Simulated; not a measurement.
{"formula": "CuGaTeS", "space_group": "Cc", "property": "point defect", "of": {"defect": "interstitial H"}, "method": {"name": "HSE06 supercell at one k-point, with the atoms held where r²SCAN left them after a search in PBEsol, and corrected for its size", "program": "VASP 6.6.1, with our DFT code for the band gap and the permittivities, and pydefect 0.10.1 for the correction", "known_error": "Hydrogen's levels were 0.09 eV from measured ones on average in eight semiconductors."}, "notes": ["Charges from +1 to −1 were calculated, in a supercell of 48 atoms whose images lie 10.6 Å apart. There, at one mean-value k-point, away from Γ, VASP relaxed twelve defect structures with PBEsol, and then, with r²SCAN, the best at each charge that the defect held. A relaxation stops, often at its first step in the second functional, once it is predicted to gain under 4 meV more in the first or 8 meV in the second, and that gain is counted. One that runs out of steps may have up to 50 meV left. The size correction (after Kumagai and Oba) uses a static permittivity of 11.8 to 12.9 by axis.", "Only its likeliest places were calculated, so a lower one may have been missed. Only the nearest neighbours are listed, so longer bonds may be left out.", "The remaining notes are on the crystal's structure and ground state.", "r²SCAN puts Cu's and Ag's filled d levels too high, so such a compound's gap is typically 0.6 to 1.1 eV too narrow, and can close."], "structure": {"cell": {"a": 8.021, "b": 8.025, "c": 6.854, "beta": 124.91}, "sites": [["Cu", "4a", 0, 0.1517, 0], ["Ga", "4a", 0.0433, 0.3916, 0.4996], ["Te", "4a", 0.1456, 0.1189, 0.7502], ["S", "4a", 0.1524, 0.3752, 0.2495]], "relaxed_in": "r²SCAN", "starting_structure": "a calculated one from the Open Quantum Materials Database"}, "values": {"host_band_gap_eV": 1.62, "stable_charges": [1, -1], "transition_levels": [{"charges": "+1/-1", "above_valence_band_eV": 0.93, "below_conduction_band_eV": 0.7}]}, "ground_state": {"method": "r²SCAN", "program": "our DFT code", "energy_above_hull_meV_per_atom": 40, "magnetic_order": "none"}, "notes_on_the_results": {"notes": ["VASP then ran HSE06 on three of the defect's structures and on the perfect cell, with the atoms held. Those are the states that were stable in r²SCAN or might become so, and the hybrid hasn't tested any other charge. The valence-band top is the perfect cell's highest level, moved by r²SCAN's step from its k-point to the true top, and the gap of 1.6 eV is HSE06's by our DFT code. These values leave out spin–orbit coupling, which narrows the ground state's gap by 0.03 eV.", "As the Fermi level rises through the gap, the defect's charge goes from +1 to −1. (+1/−1) lies 0.93 eV above the valence-band top and 0.70 eV below the conduction-band bottom. It takes more than one electron at once (negative U), and there the charge 0 lies 0.30 eV higher.", "Counting from the valence-band top, the study from r²SCAN's energies, in the same gap, has (+1/−1) at 0.87 eV.", "At a charge of +1, it has 1 S at 1.39 Å, and one Cu atom has moved 0.8 Å away from it. At a charge of −1, it has 1 Ga at 1.64 Å and 1 Cu at 1.80 Å."]}, "run_times": {"this_property": ["Our DFT code, r²SCAN single point (8 atoms, 60 k-points): 13 s on 4 vCPUs (AMD EPYC).", "Our DFT code, HSE06 single point with band energies (8 atoms, 80 k-points, bands at 4 k-points): 2.7 min on 16 vCPUs (AMD EPYC).", "Our DFT code, r²SCAN single point with band energies (8 atoms, 5×5×5 k-mesh, bands at 4 k-points): 18 s on 4 vCPUs (AMD EPYC).", "Our DFT code, r²SCAN DFPT Γ-point phonons, permittivity and Born charges with their ground state (8 atoms, 128 k-points, further k-points of its own for the field's response): 3.0 min on 16 vCPUs (AMD EPYC).", "pydefect, finite-size charge corrections, 16 runs: 2 to 3 s each on 4 vCPUs (AMD EPYC), summing to 36 s.", "Its runs, timed or not, include those on the perfect crystal, and the semilocal search for the defect's structures."]}}